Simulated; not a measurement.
{"material": "amorphous Sn₈₀In₁₄Si₆ oxide", "nominal_atomic_percent": {"In": 4.78, "O": 65.87, "Si": 2.05, "Sn": 27.3}, "how_its_cells_were_made": "The learned potential PET-MAD-S 1.6 cooled 6 melts of about 100 atoms (starting temperature 3500 to 3700 K) at 77 to 81 K/ps, with its pressure corrected to DFT's, to 45% of their starting temperature, and then to 300 K in a few ps. VASP, in r²SCAN+rVV10 without spin, then relaxed each glass's atoms and volume at 0 K. Springs kept the hot anions from pairing. So fast a quench leaves more disorder than a real glass has, and the composition may really crystallise or unmix.", "cell": "Number 1 of 6. One cell's values scatter about the glass's.", "atoms_in_the_cell": {"In": 4, "O": 64, "Si": 2, "Sn": 27}, "structure": {"method": "A learned potential's quench, last relaxed in r²SCAN+rVV10 by our DFT code.", "cubic_cell_side_angstrom": 10.736, "positions_angstrom": {"In": [[2.52, 8.41, 4.73], [8.0, 5.1, 2.04], [5.29, 8.05, 6.63], [4.02, 8.46, 9.47]], "O": [[2.57, 5.89, 1.15], [9.01, 2.69, 10.66], [5.64, 1.36, 6.79], [10.32, 1.32, 4.07], [7.02, 9.62, 4.81], [0.19, 7.37, 6.49], [6.63, 4.02, 9.39], [2.9, 6.51, 9.19], [8.93, 6.51, 3.19], [4.2, 4.49, 2.94], [1.35, 9.98, 3.84], [9.85, 8.78, 8.79], [3.78, 6.9, 3.71], [5.73, 1.65, 9.24], [8.18, 1.74, 5.59], [6.41, 9.13, 2.39], [3.9, 10.59, 2.45], [10.62, 7.37, 1.23], [10.66, 0.84, 1.46], [9.43, 4.88, 5.96], [5.25, 1.89, 3.77], [6.41, 6.56, 2.37], [9.36, 3.6, 8.12], [3.11, 1.78, 5.31], [6.79, 4.55, 4.22], [7.57, 0.66, 0.48], [0.58, 4.87, 3.84], [4.18, 8.33, 0.9], [4.4, 9.72, 5.02], [7.54, 7.6, 10.54], [6.06, 6.94, 5.13], [2.04, 10.16, 6.27], [8.23, 0.81, 8.59], [7.49, 0.85, 3.16], [2.97, 1.07, 8.27], [1.89, 2.24, 3.09], [0.82, 7.48, 3.63], [0.08, 6.23, 9.22], [0.2, 4.26, 1.21], [1.91, 8.93, 8.81], [2.85, 3.02, 0.62], [1.8, 9.13, 1.33], [0.57, 1.55, 6.69], [9.61, 10.27, 6.33], [8.67, 7.54, 5.4], [9.17, 9.27, 3.29], [6.75, 3.5, 1.76], [4.96, 5.6, 0.1], [9.01, 3.43, 3.03], [3.98, 3.49, 8.98], [9.27, 9.44, 0.5], [8.12, 6.09, 8.06], [5.86, 9.7, 9.93], [4.62, 9.74, 7.74], [0.01, 0.97, 9.11], [5.39, 7.1, 8.51], [3.07, 7.44, 6.49], [1.32, 3.89, 9.34], [7.15, 9.03, 7.42], [4.45, 4.45, 6.35], [8.72, 5.46, 10.73], [5.03, 1.81, 0.94], [7.16, 3.88, 6.79], [3.31, 10.54, 10.57]], "Si": [[3.29, 9.71, 1.24], [8.46, 4.71, 7.21]], "Sn": [[3.89, 0.41, 6.46], [4.44, 6.45, 1.85], [7.4, 7.79, 3.79], [6.64, 6.02, 9.59], [9.58, 7.45, 10.27], [6.43, 10.7, 8.26], [1.55, 7.14, 7.92], [1.38, 1.0, 4.83], [2.93, 4.76, 10.16], [0.16, 9.21, 2.35], [10.23, 4.24, 9.94], [1.31, 10.71, 8.06], [6.83, 2.52, 0.08], [9.49, 0.69, 10.59], [3.82, 2.58, 2.43], [5.62, 10.6, 3.59], [7.17, 9.42, 0.61], [0.91, 5.92, 2.2], [10.72, 2.62, 2.48], [9.41, 1.68, 7.22], [9.03, 8.47, 7.06], [10.19, 6.27, 4.83], [8.75, 0.04, 4.55], [4.98, 5.28, 4.67], [5.49, 3.3, 7.64], [7.25, 2.72, 3.8], [3.77, 1.7, 10.04]]}}, "density": {"method": "The volume that VASP's r²SCAN+rVV10 gave after the learned potential's quench.", "known_error": "It was 4% from the measured density (root mean square) in 45 oxide glasses and dense films.", "g_per_cm3": 6.37}, "thermal_conductivity": {"method": "Calculated by the harmonic theory of Allen and Feldman, in r²SCAN+rVV10 without spin, by our plane-wave PAW DFT code. That relaxed the cell's atoms again at its volume, to 0.003 eV/Å, and found its force constants by perturbation theory, at 500 eV and Γ. They were interpolated to 4×4×4 wavevectors, with the long-ranged forces of the Born charges. A mode's diffusivity sums its couplings to the others by the heat flux, and we gave that sum's delta function a Gaussian's standard deviation of 1.2 meV, which is four spacings of the lower half of the modes. The modes have Bose–Einstein statistics, and the structure is frozen at every temperature. Anharmonicity, the long free paths of sound waves, any electrons' heat and a film's interfaces are left out.", "known_error": "It usually reads low, and it failed its check on films. For about 55 bulk oxide glasses at room temperature, it gave a median 0.8 of the measured value, and 0.65 to 1.1 for eight in ten. About a quarter of those were measured as diffusivities, which we multiplied by our own heat capacities. For 19 oxide and nitride films the median was 0.8 too, but that range was 0.5 to 1.6, and it predicted the changes between one laboratory's films no better than assuming none. In–Zn and In–Ga–Zn oxides read 0.45 to 0.75, and no oxide of Hf or Zr could be checked. Other temperatures are nearly unchecked, and the cold values can be much lower still, as Si₃N₄'s was at 100 K.", "at_300_k_w_per_m_k": 0.801, "along_x_y_and_z_at_300_k_w_per_m_k": [0.791, 0.764, 0.849], "by_temperature_w_per_m_k": {"100 K": 0.434, "150 K": 0.581, "200 K": 0.682, "250 K": 0.752, "300 K": 0.801, "400 K": 0.861, "500 K": 0.894, "600 K": 0.914}}, "dielectric_response": {"method": "Perturbation theory in r²SCAN+rVV10 by our DFT code, on a shifted 2×2×2 mesh, with the ions' part from the harmonic modes at Γ. One soft mode can dominate that part in a cell.", "known_error": "These weren't themselves checked against measurements. In 356 oxide cells both constants were a median 2% above those of a method in VASP, whose static constant erred by about 25% against measured oxides. That one was 1.6 to 1.8 times too high for five of nine films with much La or Zr, and only 0.4 to 0.6 of the four highest measured constants, those of Nb₂O₅, SrTa₂O₆, LaLuO₃ and a bismuth borate.", "electronic_dielectric_constant": 4.24, "static_dielectric_constant": 15.4, "mean_born_charges_e": {"In": 3.46, "O": -2.06, "Si": 3.38, "Sn": 4.11}}, "run_times": ["r²SCAN+rVV10 relaxation, perturbation theory with a field and Allen–Feldman sums in our DFT code (97 atoms): 631 s on 16 vCPUs (AMD EPYC)."]}